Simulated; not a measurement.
{"formula": "C13H13Cl3N2OPt", "space_group": "P-1", "property": "relaxed structure and formation energy", "method": {"name": "r²SCAN+rVV10", "program": "dft", "known_error": "On molecular and organic crystals with hydrogen in our tests, none with a Hubbard U, it put 14 formation energies 0.1 eV per atom below their measured enthalpies, and made volumes 5% too small, on average. Its competing phases and elements may have used any of our builds. Put on one zero, their energies agreed within 0.13 meV per atom in nine of ten, but about one magnetic run in fifty ended in another state."}, "notes": ["The values with spin–orbit coupling rest on a further run, with no atom moved. All the others leave it out.", "The hull is built from a list of measured and predicted phases of these elements, in the same method. Most of those were relaxed by a learned potential and then loosely by DFT, which in a few left the potential's cell as it was.", "In our tests the cohesive energies of 22 transition metals missed by 0.4 eV per atom on average, and a compound carries its elements' errors in proportion.", "The formation energy leaves out zero-point energy, which matters with so much hydrogen.", "The cohesive energy is relative to free atoms, and not to free molecules.", "An organic compound can lie far above the hull and still keep, since its bonds change only over high barriers.", "The groups are judged by their atoms' distances, and leave out bonds to metals.", "A label such as N1 counts that element's sites, in the structure's order.", "The formation energy is relative to N₂ molecules, H₂ molecules, fcc Pt, graphite, O₂ molecules and Cl₂ molecules.", "Our list of phases has no other structure of this formula, so none was compared.", "In a crystal of molecules, the gap in r²SCAN+rVV10 was typically 35 to 45% narrower than by G₀W₀ in our tests."], "structure": {"cell": {"a": 6.602, "b": 10.503, "c": 11.499, "alpha": 92.67, "beta": 106.06, "gamma": 107.02}, "sites": [["N", "2i", 0.0595, 0.4254, 0.2536], ["N", "2i", 0.1741, 0.7725, 0.9292], ["H", "2i", 0.0357, 0.2318, 0.7279], ["H", "2i", 0.1959, 0.6993, 0.4547], ["H", "2i", 0.1933, 0.038, 0.4586], ["H", "2i", 0.2199, 0.3942, 0.9179], ["H", "2i", 0.1931, 0.099, 0.6064], ["H", "2i", 0.2553, 0.4779, 0.4342], ["H", "2i", 0.2488, 0.9711, -0.004], ["H", "2i", 0.3557, 0.5365, 0.0719], ["H", "2i", 0.4445, 0.101, 0.5785], ["H", "2i", 0.447, 0.2042, 0.3616], ["H", "2i", 0.4651, 0.3772, 0.3865], ["H", "2i", 0.4393, 0.269, 0.7674], ["H", "2i", 0.4851, 0.0429, 0.8065], ["Pt", "2i", 0.0826, 0.2372, 0.2353], ["C", "2i", 0.0104, 0.329, 0.7326], ["C", "2i", 0.0807, 0.5444, 0.8437], ["C", "2i", 0.1135, 0.4196, 0.8389], ["C", "2i", 0.1221, 0.6347, 0.3678], ["C", "2i", 0.1551, 0.5111, 0.3578], ["C", "2i", 0.2004, 0.6514, 0.9471], ["C", "2i", 0.2825, 0.8782, 0.0158], ["C", "2i", 0.2816, 0.1142, 0.5386], ["C", "2i", 0.3211, 0.2533, 0.5044], ["C", "2i", 0.3392, 0.6344, 0.0564], ["C", "2i", 0.3657, 0.2736, 0.3857], ["C", "2i", 0.4275, 0.8684, 0.126], ["C", "2i", 0.4542, 0.7443, 0.1466], ["O", "2i", 0.3291, 0.3475, 0.5747], ["Cl", "2i", 0.0699, 0.0148, 0.2043], ["Cl", "2i", 0.1706, 0.8217, 0.6549], ["Cl", "2i", 0.3331, 0.2966, 0.1232]], "relaxed_in": "r²SCAN+rVV10", "before_relaxation": {"source": "a measured one from the Crystallography Open Database", "space_group": "P-1", "cell": {"a": 6.724, "b": 10.6, "c": 11.615, "alpha": 93, "beta": 105.75, "gamma": 106.81}, "sites": [["N", "2i", 0.0556, 0.4251, 0.2523], ["N", "2i", 0.1727, 0.7725, 0.9272], ["H", "2i", 0.0278, 0.2448, 0.7302], ["H", "2i", 0.1873, 0.6939, 0.4387], ["H", "2i", 0.1915, 0.0478, 0.4621], ["H", "2i", 0.2012, 0.3978, 0.9062], ["H", "2i", 0.2107, 0.1039, 0.5966], ["H", "2i", 0.2423, 0.4884, 0.4232], ["H", "2i", 0.256, 0.9605, 0.0011], ["H", "2i", 0.3555, 0.553, 0.0655], ["H", "2i", 0.4238, 0.0975, 0.5633], ["H", "2i", 0.4416, 0.2149, 0.3654], ["H", "2i", 0.4512, 0.3665, 0.3892], ["H", "2i", 0.4559, 0.2644, 0.784], ["H", "2i", 0.4998, 0.0561, 0.8192], ["Pt", "2i", 0.081, 0.2382, 0.2341], ["C", "2i", 0.0094, 0.3304, 0.7339], ["C", "2i", 0.084, 0.5456, 0.8425], ["C", "2i", 0.1115, 0.4208, 0.8377], ["C", "2i", 0.1204, 0.6343, 0.365], ["C", "2i", 0.1515, 0.5122, 0.3556], ["C", "2i", 0.2014, 0.6526, 0.9454], ["C", "2i", 0.2791, 0.8774, 0.0139], ["C", "2i", 0.2831, 0.1131, 0.5334], ["C", "2i", 0.3189, 0.2513, 0.4998], ["C", "2i", 0.3385, 0.6376, 0.0531], ["C", "2i", 0.3584, 0.2733, 0.3821], ["C", "2i", 0.4221, 0.8677, 0.1215], ["C", "2i", 0.4498, 0.745, 0.1419], ["O", "2i", 0.3278, 0.3436, 0.5714], ["Cl", "2i", 0.0715, 0.0195, 0.2022], ["Cl", "2i", 0.1646, 0.8213, 0.6568], ["Cl", "2i", 0.3242, 0.2992, 0.1232]]}}, "values": {"formation_energy_eV_per_atom": -0.192, "energy_above_hull_meV_per_atom": 231, "cohesive_energy_eV_per_atom": 4.83, "band_gap_eV": 2.37, "gap_is_direct": true, "least_direct_gap_eV": 2.37, "density_g_per_cm3": 2.36, "volume_Å3_per_atom": 10.99, "magnetic_order": "none", "formation_energy_with_spin_orbit_eV_per_atom": -0.193, "band_gap_with_spin_orbit_eV": 2.37, "least_direct_gap_with_spin_orbit_eV": 2.37, "covalent_groups_of_non_metals_per_formula_unit": {"C10H8N2": 1, "C3H5O": 1}, "dimensions_of_bonding": 0, "is_polar": false, "nearest_neighbours_Å": {"H–C": 1.08, "C–O": 1.23, "N–C": 1.33, "N–Pt": 2.03, "Pt–Cl": 2.32}, "neighbours": {"N1 and N2": "2 C at 1.33 to 1.36 Å (120 to 121° apart) and 1 Pt at 2.03 to 2.14 Å", "H1, H2, H3, H4, H5, H6, H7, H8, H9, H10, H11, H12 and H13": "1 C at 1.08 to 1.10 Å", "Pt": "2 N at 2.03 and 2.14 Å, 1 C at 2.09 Å and 3 Cl (1 at 2.32 and 2 at 2.33 Å) [PtN₂CCl₃ octahedron, angles 79 to 96°]", "C1, C3, C4, C10, C12 and C13": "1 H at 1.08 to 1.09 Å and 2 C at 1.38 to 1.39 Å (C–C–C 119 to 120°)", "C2 and C6": "1 N at 1.35 to 1.36 Å and 2 C at 1.39 to 1.46 Å", "C5 and C7": "1 H at 1.08 Å, 1 N at 1.33 to 1.34 Å and 1 C at 1.38 to 1.39 Å (N–C–C 121 to 122°)", "C8": "3 H (2 at 1.09 and 1 at 1.10 Å) and 1 C at 1.50 Å", "C9": "1 O at 1.23 Å and 2 C at 1.49 and 1.50 Å", "C11": "2 H at 1.09 Å (110° apart), 1 C at 1.49 Å and 1 Pt at 2.09 Å (C–C–Pt 115°)", "O": "1 C at 1.23 Å", "Cl1, Cl2 and Cl3": "1 Pt at 2.32 to 2.33 Å"}, "lowest_mixture_of_other_formulas": [{"formula": "C", "share_of_atoms": 0.379}, {"formula": "NH4Cl", "space_group": "P-43m", "share_of_atoms": 0.364, "formation_energy_eV_per_atom": -0.706, "structure_is_from": "the Materials Project"}, {"formula": "(H3O)Cl", "space_group": "R3m", "share_of_atoms": 0.151, "formation_energy_eV_per_atom": -0.969, "structure_is_from": "the Materials Project"}, {"formula": "CH4", "space_group": "I-43m", "share_of_atoms": 0.076, "formation_energy_eV_per_atom": -0.258, "structure_is_from": "the Materials Project"}, {"formula": "Pt", "share_of_atoms": 0.03}], "energy_above_that_mixture_meV_per_atom": 231}, "measured": ["Measured at 173 K: a = 6.724 Å, b = 10.600 Å, c = 11.615 Å, α = 93.00°, β = 105.75° and γ = 106.81° (Vicente et al., Organometallics, 2006; COD 4074275). The relaxed volume is 3.9% smaller. In the measured cell, the relaxed fractional coordinates put every atom but H within 0.08 Å of its measured place, and every H within 0.22 Å. A measured place of H is often rough, above all where it was found with X-rays, which hardly see H and put it too near the atom that it is bonded to."], "notes_on_the_results": {"notes": ["DFT reaches this structure both by itself and after a learned potential has taken the relaxation's first steps. No distortion of lower symmetry was looked for, except any that an order of spins or orbitals brings, so the crystal may be unstable against one.", "The strongest bonds, judged by their lengths, form separate PtC₁₃ON₂H₁₃Cl₃ groups, and the shortest contact between those is H–H at 2.36 Å. Between atoms other than H it is C–O at 3.11 Å.", "No moments survive from a start with parallel spins.", "The band gap is direct, at the zone-boundary point k = (0.5, −0.5, 0). Here k is in the reciprocal axes of the conventional cell."]}, "run_times": {"relaxation_and_ground_state": ["The learned potential PET-MAD, first guess at the structure, which DFT may not use (66 atoms): 29 s on 4 vCPUs (Intel Xeon).", "r²SCAN+rVV10 single point, 3 runs (66 atoms): from 15 s (12 k-points) to 48 s (16 k-points, spin-polarised) on 16 vCPUs (Intel Xeon), summing to 90 s.", "r²SCAN+rVV10 relaxation, 4 runs (66 atoms): from 18 s (16 k-points, 2 steps) to 67 s (16 k-points, 13 steps) on 16 vCPUs (Intel Xeon), summing to 3.0 min.", "r²SCAN+rVV10 single point with band energies, 2 runs (66 atoms, 16 k-points): 28 s (bands at 32 k-points) and 95 s (bands at 87 k-points) on 16 vCPUs (Intel Xeon).", "r²SCAN+rVV10+SOC single point with band energies (66 atoms, 12 k-points, bands at 12 k-points): 37 s on 16 vCPUs (Intel Xeon).", "Together these used 2.0 vCPU-hours."]}}